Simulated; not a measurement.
{"material": "amorphous Ge₈₇Si₁₃ oxide", "family": "optical oxide films and glasses", "design": {"base": "Ge", "second": "Si", "second_percent": 13, "third": null, "third_percent": 0, "fourth": null, "fourth_percent": 0}, "nominal_atomic_percent": {"Ge": 29.0, "O": 66.67, "Si": 4.33}, "method": "One cell of this glass, which learned potentials quenched from the melt and DFT then relaxed. One cell's values scatter about the glass's. Springs kept the hot anions from pairing. So fast a quench leaves more disorder than a real glass has, and the composition may really crystallise or unmix. VASP then calculated the cells in r²SCAN+rVV10 at one k-point, without spin. A cell counts as relaxed if no force is over 0.15 eV/Å. A learned potential proposes how the ions follow a strain or a field, and directions in which it slides are pinned. That can leave one cell's modulus a fifth too high. The moduli are Voigt's averages, an upper bound. Neighbours are counted within 1.32 times the cation's usual distance to its three nearest anions, and their means are over the cations. The mean bond length averages each kind of bond's median. The formation energy is from the elements' crystals and molecules, whose runs had their own cutoff and k-meshes, with no correction. The electrons' responses are plain r²SCAN's. The spectrum is of independent electrons on a finer mesh, with the empty bands raised by HSE06's shift. Tauc's line is fitted where α is 30,000 to 200,000 per cm, and no gap is given where it ends well below the cells' lowest transitions. The index is at 633 nm, from ε∞ in a finite field, with that spectrum's dispersion.", "check_against_measurements": {"summary": "Against measurements on dense films and bulk glasses of oxides and oxynitrides, this method's mean error, and its root-mean-square error in a change, were: density 1% low and 5% (45 cases); Young's modulus 18% low and 21% (29 cases); index 1% high and 3% (34 cases); dielectric constant κ 3% low and 37% (76 cases); Tauc gap 13% low and 23% (31 cases, and 1 with no value). Over amorphous materials of all sorts, they were 1% high and 2% for 50 bond lengths, and 1% high and 13% for 53 coordination numbers. No formation energy or thermal conductivity was compared.", "properties": {"density": {"bar": "met", "least_change_taken_as_resolved": "12%"}, "Young's modulus": {"bar": "missed, with an error in a change of 21% (23% among films), against a bar of 11% and 64% for predicting no change", "least_change_taken_as_resolved": "26%"}, "refractive index": {"bar": "missed, with an error in a change of 4.1% among films, against a bar of 3.5% and 19% for predicting no change", "least_change_taken_as_resolved": "7%"}, "dielectric constant κ": {"bar": "missed, with an error in a change of 37% (45% among films), against a bar of 15% and 90% for predicting no change", "least_change_taken_as_resolved": "57%"}, "Tauc gap": {"bar": "missed, with an error in a change of 23%, against a bar of 9% and 39% for predicting no change", "least_change_taken_as_resolved": "26%"}, "mean bond length": {"bar": "missed, with an error in a change of 2.7% among films, against a bar of 2% and 22% for predicting no change", "least_change_taken_as_resolved": "4%"}, "mean coordination number": {"bar": "missed, with an error in a change of 13% (15% among films), against a bar of 10% and 69% for predicting no change", "least_change_taken_as_resolved": "17%"}}}, "atoms_in_the_cell": {"Ge": 29, "O": 66, "Si": 4}, "density_g_per_cm3": 3.257, "youngs_modulus_gpa": 40.075, "mean_coordination": 4.0, "mean_bond_length_angstrom": 1.738, "formation_energy_ev_per_atom": -1.864, "bulk_modulus_gpa": 22.573, "shear_modulus_gpa": 16.641, "failures": [], "structure_from_the_learned_potential": {"cubic_cell_side_angstrom": 11.963, "positions_angstrom": {"Ge": [[9.17, 0.15, 1.865], [0.045, 1.504, 1.577], [8.888, 7.063, 1.779], [9.684, 10.203, 9.103], [2.588, 8.006, 9.974], [8.23, 9.7, 11.885], [7.17, 2.384, 11.051], [9.525, 5.315, 6.742], [1.614, 7.453, 7.141], [4.689, 0.456, 11.343], [10.531, 8.29, 6.823], [3.716, 4.932, 0.202], [2.092, 6.383, 4.318], [7.0, 1.809, 6.971], [4.401, 1.487, 8.528], [11.057, 6.058, 11.791], [0.869, 3.478, 11.471], [5.0, 9.274, 11.816], [1.198, 3.197, 4.046], [11.679, 0.293, 7.883], [5.342, 2.694, 1.522], [5.244, 4.402, 9.426], [7.819, 5.179, 4.185], [11.255, 8.067, 3.904], [9.247, 1.324, 9.17], [2.04, 1.544, 6.511], [0.745, 5.538, 9.36], [11.407, 2.823, 6.421], [7.143, 1.905, 3.841]], "O": [[2.535, 3.718, 11.878], [6.224, 3.331, 6.644], [7.975, 5.184, 7.505], [1.07, 2.879, 7.118], [8.537, 2.048, 7.744], [0.095, 7.309, 0.503], [10.344, 6.668, 7.393], [0.303, 8.583, 6.831], [2.638, 8.301, 8.265], [3.699, 1.418, 6.936], [4.108, 3.123, 9.095], [1.981, 1.78, 4.77], [7.14, 1.091, 5.389], [10.963, 1.099, 6.439], [3.774, 0.492, 9.83], [6.508, 5.554, 5.333], [0.391, 6.789, 4.339], [4.73, 5.338, 10.791], [6.016, 0.947, 8.115], [3.161, 7.233, 3.236], [11.701, 4.521, 0.364], [8.468, 11.364, 0.44], [3.029, 6.401, 0.764], [6.63, 9.458, 11.219], [8.844, 2.1, 10.677], [2.675, 7.003, 5.841], [8.246, 8.606, 1.288], [0.503, 1.817, 11.873], [0.21, 9.473, 3.388], [6.747, 3.613, 9.874], [4.671, 4.299, 1.532], [0.763, 3.841, 9.758], [11.816, 9.915, 0.787], [11.568, 3.387, 4.772], [5.458, 5.404, 7.991], [9.332, 9.156, 7.753], [4.739, 8.381, 1.352], [2.122, 6.31, 10.171], [10.125, 10.861, 2.623], [9.424, 9.352, 10.622], [4.282, 1.632, 0.613], [4.168, 8.411, 10.548], [0.573, 11.944, 2.271], [10.999, 1.399, 9.093], [7.723, 6.148, 2.732], [7.847, 0.682, 2.828], [2.139, 8.75, 1.286], [9.328, 5.523, 5.014], [5.543, 2.164, 3.17], [0.897, 2.801, 2.382], [10.438, 3.943, 7.296], [10.247, 1.512, 1.603], [1.378, 0.14, 7.375], [2.198, 4.64, 4.11], [10.35, 7.331, 2.642], [11.307, 10.698, 8.586], [6.323, 0.859, 10.85], [9.392, 6.175, 0.344], [7.952, 3.457, 3.864], [1.329, 8.96, 10.744], [6.932, 2.851, 0.75], [8.674, 11.621, 9.145], [10.112, 8.516, 5.144], [11.213, 6.184, 10.045], [0.986, 5.894, 7.686], [4.375, 10.885, 0.117]], "Si": [[6.522, 4.91, 6.849], [0.838, 8.722, 0.311], [3.295, 7.688, 1.696], [11.684, 10.556, 2.281]]}}, "structure_relaxed_by_dft": {"cubic_cell_side_angstrom": 11.863, "positions_angstrom": {"Ge": [[9.069, 0.13, 1.861], [0.049, 1.449, 1.544], [8.777, 6.932, 1.718], [9.621, 10.162, 9.03], [2.52, 7.951, 9.837], [8.183, 9.583, 11.76], [7.132, 2.435, 11.036], [9.46, 5.306, 6.739], [1.53, 7.446, 7.004], [4.667, 0.473, 11.333], [10.346, 8.297, 6.683], [3.63, 4.91, 0.189], [2.087, 6.294, 4.271], [7.001, 1.777, 6.965], [4.415, 1.459, 8.505], [10.937, 5.975, 11.648], [0.848, 3.395, 11.309], [4.963, 9.173, 11.684], [1.223, 3.131, 3.991], [11.659, 0.314, 7.899], [5.266, 2.746, 1.596], [5.201, 4.394, 9.364], [7.788, 5.111, 4.165], [11.119, 7.884, 3.831], [9.233, 1.389, 9.178], [2.114, 1.532, 6.451], [0.705, 5.468, 9.192], [11.38, 2.837, 6.394], [7.098, 1.878, 3.855]], "O": [[2.523, 3.643, 11.69], [6.155, 3.26, 6.609], [7.906, 5.071, 7.465], [1.179, 2.921, 7.012], [8.539, 2.092, 7.724], [0.063, 7.224, 0.483], [10.101, 6.748, 7.422], [0.227, 8.571, 6.623], [2.517, 8.32, 8.142], [3.776, 1.402, 6.88], [4.075, 3.09, 9.071], [2.02, 1.708, 4.701], [7.174, 1.036, 5.391], [10.938, 1.108, 6.447], [3.763, 0.477, 9.811], [6.453, 5.484, 5.281], [0.366, 6.632, 4.325], [4.72, 5.333, 10.743], [6.046, 0.917, 8.141], [3.109, 7.174, 3.175], [11.589, 4.438, 0.321], [8.441, 11.244, 0.401], [2.87, 6.366, 0.698], [6.592, 9.32, 11.076], [8.822, 2.168, 10.686], [2.663, 6.97, 5.772], [8.207, 8.526, 1.296], [0.5, 1.728, 11.728], [0.181, 9.294, 3.33], [6.713, 3.604, 9.794], [4.532, 4.326, 1.583], [0.733, 3.766, 9.592], [11.618, 9.821, 0.76], [11.488, 3.329, 4.713], [5.384, 5.377, 7.912], [9.222, 9.311, 7.554], [4.694, 8.242, 1.292], [2.114, 6.229, 9.975], [10.002, 10.756, 2.676], [9.362, 9.208, 10.488], [4.233, 1.621, 0.725], [4.107, 8.374, 10.389], [0.564, 11.794, 2.266], [10.989, 1.439, 9.106], [7.613, 6.034, 2.687], [7.689, 0.673, 2.741], [2.091, 8.726, 1.235], [9.291, 5.498, 4.999], [5.486, 2.255, 3.26], [0.92, 2.751, 2.321], [10.474, 4.001, 7.298], [10.15, 1.492, 1.599], [1.461, 0.178, 7.404], [2.248, 4.558, 4.07], [10.268, 7.07, 2.573], [11.281, 10.62, 8.61], [6.307, 0.891, 10.868], [9.249, 6.081, 0.251], [7.991, 3.385, 3.896], [1.245, 8.882, 10.608], [6.853, 2.957, 0.817], [8.638, 11.592, 9.172], [9.91, 8.384, 4.995], [11.093, 6.126, 9.906], [0.866, 5.886, 7.516], [4.397, 10.784, 0.195]], "Si": [[6.453, 4.846, 6.793], [0.772, 8.653, 0.278], [3.219, 7.631, 1.64], [11.546, 10.424, 2.279]]}}, "run_times": ["melt and quench on the learned potential PET-MAD-S 1.6 (with VASP's single points, to correct its pressure), 6 runs (99 to 102 atoms): 10,049 to 11,027 s each on 4 vCPUs (AMD EPYC).", "r²SCAN+rVV10 relaxation in VASP, 6 runs (99 to 102 atoms): 1,121 to 4,394 s each on 16 vCPUs (AMD EPYC).", "r²SCAN response to a field in VASP, 4 runs (99 to 102 atoms): 1,558 to 3,139 s each on 16 vCPUs (AMD EPYC, Intel Xeon).", "r²SCAN+rVV10 force constants in VASP, 4 runs (99 to 102 atoms): 1,219 to 1,923 s each on 16 vCPUs (AMD EPYC, Intel Xeon).", "r²SCAN+rVV10 elastic constants in VASP, 6 runs (99 to 102 atoms): 2,292 to 4,083 s each on 16 vCPUs (AMD EPYC, Intel Xeon).", "HSE06 levels in VASP, 4 runs (99 to 102 atoms): 271 to 436 s each on 16 vCPUs (AMD EPYC, Intel Xeon).", "r²SCAN optical spectrum in VASP, 4 runs (99 to 102 atoms): 1,142 to 1,903 s each on 16 vCPUs (AMD EPYC, Intel Xeon)."]}